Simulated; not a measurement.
{"formula": "AcTaS4", "space_group": "I4_1/amd", "property": "Bader charges", "method": {"name": "r²SCAN+rVV10, with Bader's analysis of the density", "program": "our DFT code", "known_error": "In our tests on over 100 crystals, our DFT code's and VASP's mean charges of an element differed by 0.01 e in the median, and by about 0.3 e at most, in perchlorates, where our DFT code's match a calculation with all the electrons."}, "notes": ["A Bader charge is not an oxidation state: in a salt it's usually smaller, and in an alloy it also counts how the atoms share the space.", "Our own script averages the atoms' charges, and gives any maximum of the density on a bond between two like atoms of a non-metal or metalloid to those atoms.", "The values leave out spin–orbit coupling.", "The remaining notes are on the crystal's structure and ground state.", "The gap in r²SCAN+rVV10 is typically 20 to 30% too narrow, by our tests."], "structure": {"origin_choice": 2, "cell": {"a": 9.494, "c": 7.923}, "sites": [["Ac", "4a", 0, 0.75, 0.125], ["Ta", "4b", 0, 0.25, 0.375], ["S", "16h", 0, 0.0641, 0.1969]], "relaxed_in": "r²SCAN+rVV10", "starting_structure": "a calculated one from the Alexandria database"}, "values": {"mean_charges_e": {"Ac": 2.14, "Ta": 2.12, "S": -1.06}, "mean_basin_volumes_Å3": {"Ac": 24.0, "Ta": 14.8, "S": 34.9}}, "ground_state": {"method": "r²SCAN+rVV10", "program": "our DFT code", "energy_above_hull_meV_per_atom": 44, "magnetic_order": "none"}, "run_times": {"this_property": ["Our DFT code, r²SCAN+rVV10 single point with Bader charges (12 atoms, 5×5×5 k-mesh): 33 s on 4 vCPUs (Intel Xeon)."]}}